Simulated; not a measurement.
{"formula": "In2Zr3OF12", "space_group": "R-3m", "property": "electronic permittivity and Born charges", "method": {"name": "HSE06 perturbation theory, with the ions held, on the structure from r²SCAN", "program": "dft", "known_error": "In our tests of HSE06 on 19 crystals without moments, the electronic permittivity was typically 2% from the measured one, and at worst 35% too low."}, "notes": ["The indices and the reflectance, at normal incidence, hold well below the gap and above the vibrations, and the polarisability is by Clausius and Mossotti's relation. A single permittivity is a mean over directions, and the single index and the reflectance follow from the mean electronic permittivity. The principal indices are listed lowest first, and the birefringence is their spread.", "Tensors have x along a and y in the plane of a and b, and a Born tensor is that of the atom at its site's listed position, with a row for each direction of the field. An element's sites are numbered in the structure's order.", "The structure's stability wasn't tested in HSE06.", "The remaining notes are on the crystal's structure and ground state.", "The gap of a halide in r²SCAN is typically 25 to 35% too narrow, by our tests."], "structure": {"cell": {"a": 7.725, "c": 29.891}, "sites": [["In", "3a", 0, 0, 0], ["In", "3b", 0, 0, 0.5], ["In", "6c", 0, 0, 0.1453], ["Zr", "18h", 0.151, 0.849, 0.2731], ["O", "6c", 0, 0, 0.2886], ["F", "18f", 0.3509, 0, 0], ["F", "18h", 0.1116, 0.8884, 0.5947], ["F", "18h", 0.1424, 0.8576, 0.2058], ["F", "18h", 0.1657, 0.8343, 0.9253]], "relaxed_in": "r²SCAN", "starting_structure": "a guess, made by putting other elements into another crystal's structure, and relaxing or resizing it with learned potentials"}, "values": {"electronic_permittivity": 3.0, "refractive_index": 1.73, "principal_refractive_indices": [1.731, 1.731, 1.733], "birefringence": 0.002, "reflectance_below_the_gap": 0.072, "electronic_polarisability_Å3_per_formula_unit": 24.6, "electronic_permittivity_tensor": [[3.0, 0, 0], [0, 3.0, 0], [0, 0, 3.0]], "born_charges_e": [{"site": "In1", "mean": 2.0, "tensor": [[2.46, 0, 0], [0, 2.46, 0], [0, 0, 1.08]]}, {"site": "In2", "mean": 1.9, "tensor": [[1.93, 0, 0], [0, 1.93, 0], [0, 0, 1.85]]}, {"site": "In3", "mean": 1.79, "tensor": [[1.52, 0, 0], [0, 1.52, 0], [0, 0, 2.31]]}, {"site": "Zr", "mean": 5.06, "tensor": [[5.3, -0.47, -0.13], [-0.47, 4.76, 0.08], [0, 0, 5.12]]}, {"site": "O", "mean": -2.22, "tensor": [[-2.8, 0, 0], [0, -2.8, 0], [0, 0, -1.06]]}, {"site": "F1", "mean": -1.37, "tensor": [[-1.47, 0, 0], [0, -0.75, -0.36], [0, -0.2, -1.9]]}, {"site": "F2", "mean": -1.44, "tensor": [[-1.23, -0.82, -0.04], [-0.82, -2.18, 0.02], [-0.05, 0.03, -0.92]]}, {"site": "F3", "mean": -1.43, "tensor": [[-1.2, 0.34, -0.09], [0.34, -0.8, 0.05], [-0.15, 0.09, -2.29]]}, {"site": "F4", "mean": -1.32, "tensor": [[-1.47, -0.08, -0.22], [-0.08, -1.57, 0.13], [-0.1, 0.06, -0.91]]}]}, "ground_state": {"method": "r²SCAN", "program": "dft", "energy_above_hull_meV_per_atom": 0, "magnetic_order": "none"}, "run_times": {"this_property": ["HSE06 single point (36 atoms, 2×2×2 k-mesh): 20 s on 16 vCPUs (Intel Xeon).", "HSE06 DFPT permittivity and Born charges with their ground state (36 atoms, 2×2×2 k-mesh, further k-points of its own for the field's response): 1.7 min on 32 vCPUs (Intel Xeon).", "Together these used 60 vCPU-minutes."]}}